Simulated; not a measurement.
{"formula": "Ba3Ag2Ge3", "space_group": "Cmcm", "property": "magnetic ground state among collinear orders", "method": {"name": "r²SCAN", "program": "dft", "known_error": "On metals with no moment on V to Ni or in an f shell in our tests, it told rightly whether a magnet has a net moment or is an antiferromagnet in 4 of 7, gave moments to 7 of 18 that have no magnetic order, and made weak magnets' moments several times too large. Its competing phases and elements may have used any of our builds. Put on one zero, their energies agreed within 0.13 meV per atom in nine of ten, but about one magnetic run in fifty ended in another state."}, "notes": ["The moments are spins alone, and a site's is that within a sphere whose radius is about 0.4 of its atom's shortest bond.", "A label such as Ge2 counts that element's sites, in the structure's order.", "The polarisation is averaged over about 0.1 eV."], "caution": "Some of these results are doubtful; see the notes after them.", "values": {"magnetic_order": "ferromagnetic", "kind_of_order_is_decided_in_this_method": false, "net_moment_μB_per_formula_unit": 0.53, "magnetisation_T": 0.026, "site_moments_μB": {"Ge2": 0.04}, "spin_polarisation_at_fermi_level_percent": 22}, "structure": {"cell": {"a": 4.74, "b": 12, "c": 16.762}, "sites": [["Ba", "4c", 0, 0.065, 0.25], ["Ba", "8f", 0, 0.3532, 0.0991], ["Ag", "8f", 0, 0.3552, 0.615], ["Ge", "4c", 0, 0.7701, 0.25], ["Ge", "8f", 0, 0.0782, 0.0458]], "relaxed_in": "r²SCAN", "starting_structure": "a calculated one from the Alexandria database"}, "ground_state": {"method": "r²SCAN", "program": "dft", "energy_above_hull_meV_per_atom": 49}, "notes_on_the_results": {"notes": ["The magnetic order is undecided, since a rougher run with opposed spins, which are slight within the atomic spheres, ended near or below parallel spins and wasn't followed up. The values are for the lowest of the other states. DFT often gives a metal weak moments that the real one lacks, so this one's may not be real.", "No state is clearly lower than this one, of those found from seven collinear starts. One rougher run, whose opposed spins are slight within the atomic spheres, ended 0.7 meV per magnetic atom below parallel spins, and isn't counted among the other states. The atoms that count as magnetic here are 1/3 of the Ba and 2/3 of the Ge."]}}